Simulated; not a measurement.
{"material": "HfO2 with Ni on 9.38% of the cation sites and compensating vacancies on 4.69% of the O sites, stress-free", "series": ["HfO2 with 3 X on cation sites and 3 anion vacancies, in a cell of 32 formula units, stress-free: the element X changes", "HfO2 with n Ni on cation sites and n anion vacancies, in a cell of 32 formula units, stress-free: the number n changes", "Fluorite oxides with 3 Ni on cation sites and 3 anion vacancies, in a cell of 32 formula units, stress-free: the host changes"], "method": "Plane-wave PAW DFT in our DFT code, with static nuclei, in a neutral periodic cell of 32 formula units, Hf29Ni3O61. Structures were searched with the learned potential PET-MAD, which also proposed the steps, and relaxed on r²SCAN+rVV10's forces at the k-point (¼, ¼, ¼). Values in r²SCAN, PBEsol and LDA are each relaxed again in that functional, on its own lattice, and HSE06's are single points on the r²SCAN+rVV10 structures. Energies, gaps and charges are taken on four k-points that include Γ, after a search for lower electronic states, which also tries spin in the main method, and in the others if the gap is narrow. A gap is between the last filled and the first empty level there, a defect's included. The smooth cutoff is centred at 570 eV, or 510 eV in HSE06. The cell's edges are free and its angles held. The polar phase's long axis is a, its polar and spacer layers alternate along b, and its polar axis is c. Space groups are those of the pure oxides. The starting state was tested for a plateau by relaxing its atoms further, towards 0.001 eV/Å, and then its cell if they moved, and any fall of over 0.5 meV per formula unit was kept. The reversed states and any minimum on a route weren't tested so. The cations are in one fixed quasi-random arrangement. The moments of Ni start high and parallel, and there is no Hubbard U. The search for lower states seldom changes that order, though opposed moments can lie lower, and by unlike amounts in different structures. Coordinations are Hoppe's effective ones, with their weighted bond lengths. The dopants' and vacancies' sites aren't searched again in the reversed state, so it can differ in energy. Uniform reversal is a climbing elastic band on which the rows of anions along c are held in step, as is the ions' net shift along a and b. The atoms are otherwise free. A barrier is its top over the starting state. That top wasn't tested for a second unstable direction, so a lower way may lie beside it. The polarisation is half the charge that a reversal moves along c, by Berry phases. Those phases, and the images' and the reversed state's energies, are at (¼, ¼, ¼). The steepest slope is the field along c at which the band's own path would run downhill throughout. Nothing is relaxed in a field, so it only estimates the intrinsic coercive field. Real films switch by nuclei and moving walls, at lower fields. The free path holds no atoms, and its barrier depends on the cell's size. It was searched with PET-MAD, on which its way between the saddles rests. The other methods have only the saddle that is highest in the main one.", "known_errors": ["The checks against measurements give mean differences, for r²SCAN+rVV10 unless another method is named. Our marks were set beforehand. A value's is in brackets, and changes between compositions or stresses have to be within 50% of their size, with 80% going the right way.", "The polarisation by the tetragonal route, against spontaneous ones inferred from Y-doped HfO2 films: 12% off on 3 values (mark 20%). This met our marks.", "That polarisation, against √3 times the remanent one of (111) HfO2 films with Ce, Y or Zr: 2.1 times as large on 5 values (mark 20%); the changes are 46% off; 2 of 2 go the right way. This missed our marks. A remanent value counts only the part of a film that is polar and switches.", "The steepest slope of a uniform reversal's energy against its polarisation, on the route where it's least, against the coercive fields along c of (111) HfO2 films with Ce, Y or Zr: 7.7 times as large on 5 values (mark 50%). This missed our marks. Films switch by nuclei and moving walls.", "Barriers have no measured values. Other dopants weren't checked, nor the effects of vacancies or strain.", "VASP's r²SCAN+rVV10 differs by 4% on 22 barriers (of 74 meV per formula unit on average).", "In undoped crystals, on 24 barriers (of 106 meV per formula unit on average), the differences from the RPA are 5% for r²SCAN+rVV10, 7% for r²SCAN, 5% for PBEsol, 9% for LDA and 12% for HSE06.", "The free path is searched twice, the second time harder, and the lower sound one is kept. ", "Our DFT code warns that the Berry phases' mesh is coarse, but 2×2×4 k-points changed 15 polarisations by 0.3% at most.", "Another quasi-random arrangement of the dopants changed 48 uniform barriers by 11% on average, and 37 meV per formula unit at most."], "doubts": ["Some of these results are doubtful; see the notes after them."], "starting_state": {"r²SCAN+rVV10": {"a_b_c_A": [5.195, 5.011, 5.044], "volume_per_cation_site_A3": 32.83, "by_element": {"Ni": {"coordination": 4.9, "bond_A": 2.052, "bader_charge_e": 1.3}, "Hf": {"coordination": 6.5, "bond_A": 2.119, "bader_charge_e": 2.72}, "O": {"coordination": 3.4, "bond_A": 2.115, "bader_charge_e": -1.36}}, "mean_anion_shifts_from_fluorite_A": {"tetragonal_along_a": 0.31, "polar_along_c": 0.24, "antipolar_along_c": 0.258}, "moment_muB": 6.0}, "gap_eV": {"r²SCAN+rVV10": 1.89, "HSE06": 3.99}}, "uniform_reversal": {"by the tetragonal structure": {"motion": "The threefold oxygens go back through their fluorite sites, and the same layers end polar.", "barrier_meV_per_formula_unit": {"r²SCAN+rVV10": 43.6, "r²SCAN": 45.1, "HSE06": 36.9}, "polarisation_uC_per_cm2": {"r²SCAN+rVV10": 43.7, "r²SCAN": 42.6}, "no_polarisation": {"PBEsol": "The gap falls under 0.15 eV on this route.", "LDA": "The gap falls under 0.15 eV on this route."}, "steepest_slope_as_a_field_there_and_back_MV_per_cm": {"r²SCAN+rVV10": [11.3, 7.1], "r²SCAN": [11.2, 7.5]}, "reversed_state's_energy_meV_per_formula_unit": {"r²SCAN+rVV10": 29.7, "r²SCAN": 29.5, "PBEsol": 23.7}, "r²SCAN+rVV10": {"band": "It began as a straight one by the undistorted tetragonal structure, since a band by way of the relaxed tetragonal minimum was higher.", "anions'_mean_travel_against_the_cations_A": 0.48, "effective_charge_of_an_anion_over_that_travel_e": -1.96, "images": {"charge_switched_uC_per_cm2": [0.0, 5.4, 11.4, 18.0, 25.6, 36.5, 45.6, 54.0, 66.3, 74.1, 78.7, 82.9, 87.3], "energy_meV_per_formula_unit": [0.0, 5.8, 19.1, 31.7, 36.3, 32.4, 31.5, 39.2, 43.6, 41.9, 39.2, 34.5, 29.7], "largest_force_left_eV_per_A": 0.07}}, "top": {"r²SCAN+rVV10": {"a_b_c_A": [5.138, 5.057, 5.043], "volume_per_cation_site_A3": 32.76, "by_element": {"Ni": {"coordination": 4.9, "bond_A": 2.065, "bader_charge_e": 1.32}, "Hf": {"coordination": 6.5, "bond_A": 2.123, "bader_charge_e": 2.73}, "O": {"coordination": 3.3, "bond_A": 2.12, "bader_charge_e": -1.36}}, "mean_anion_shifts_from_fluorite_A": {"tetragonal_along_a": 0.229, "polar_along_c": -0.116, "antipolar_along_c": -0.102}, "moment_muB": 6.0}, "gap_eV": {"r²SCAN+rVV10": 1.4, "HSE06": 4.01}}}, "with the layers changing roles": {"motion": "The spacer layers turn polar as the polar ones turn into spacers. Halfway is the Pbcn structure, or the tetragonal one where the antipolar shift vanishes.", "no_band_to_a_reversed_state": "In r²SCAN+rVV10 the reversed state relaxed to a structure nearer to the tetragonal phase. It ended 0.42 Å rms from the pure tetragonal phase, with 8 atoms over 0.7 Å from its sites, and 26% of the way to the antipolar phase."}, "across the cation planes": {"motion": "The threefold oxygens go on through a plane of cations, by the Pbcm structure. That moves charge the opposite way to the other two routes.", "barrier_meV_per_formula_unit": {"r²SCAN+rVV10": 166.6, "r²SCAN": 177.6, "PBEsol": 154.6, "LDA": 148.6, "HSE06": 192.5}, "polarisation_uC_per_cm2": {"r²SCAN+rVV10": 71.3, "r²SCAN": 72.3, "PBEsol": 71.2}, "no_polarisation": {"LDA": "The gap falls under 0.15 eV on this route."}, "steepest_slope_as_a_field_there_and_back_MV_per_cm": {"r²SCAN+rVV10": [23.2, 11.7], "r²SCAN": [24.7, 13.1], "PBEsol": [23.4, 9.6]}, "reversed_state's_energy_meV_per_formula_unit": {"r²SCAN+rVV10": 44.4, "r²SCAN": 44.5, "PBEsol": 41.0}, "r²SCAN+rVV10": {"anions'_mean_travel_against_the_cations_A": 0.763, "effective_charge_of_an_anion_over_that_travel_e": -2.01, "images": {"charge_switched_uC_per_cm2": [0.0, 7.3, 17.9, 31.8, 49.4, 68.2, 90.4, 110.6, 127.7, 137.8, 142.7], "energy_meV_per_formula_unit": [0.0, 11.6, 59.7, 107.4, 148.2, 166.6, 150.1, 111.4, 72.8, 52.5, 44.4], "largest_force_left_eV_per_A": 0.08}}, "top": {"r²SCAN+rVV10": {"a_b_c_A": [5.221, 4.973, 4.949], "volume_per_cation_site_A3": 32.12, "by_element": {"Ni": {"coordination": 4.5, "bond_A": 2.028, "bader_charge_e": 1.29}, "Hf": {"coordination": 6.2, "bond_A": 2.113, "bader_charge_e": 2.71}, "O": {"coordination": 3.2, "bond_A": 2.098, "bader_charge_e": -1.35}}, "mean_anion_shifts_from_fluorite_A": {"tetragonal_along_a": 0.332, "polar_along_c": 0.596, "antipolar_along_c": 0.587}, "moment_muB": 6.0}, "gap_eV": {"r²SCAN+rVV10": 1.89, "HSE06": 4.0}}}}, "easiest_uniform_route": {"r²SCAN+rVV10": "by the tetragonal structure", "r²SCAN": "by the tetragonal structure", "LDA": "by the tetragonal structure", "HSE06": "by the tetragonal structure"}, "lowest_free_path_found": {"search": "PET-MAD relaxed 8 paths, towards 2 reversed states. The one that was kept, by its r²SCAN+rVV10 top, began as the route by the tetragonal structure, taken as a moving front. It has 1 high summit in PET-MAD, of which r²SCAN+rVV10 refined 1.", "barrier_meV_per_formula_unit": {"r²SCAN+rVV10": 32.7, "r²SCAN": 32.4, "PBEsol": 32.4, "HSE06": 29.5}, "note": "Its rows of oxygen are in step at its top, as at a saddle of uniform reversal, though a single atom can lead the motion there. That top is lower than the bands above found.", "PET-MAD": {"deepest_well_on_the_way_under_both_polar_states_meV_per_formula_unit": 9}, "r²SCAN+rVV10": {"barrier_eV_per_cell": 1.05, "rows_of_oxygen_at_the_top": {"under a fifth of the way": 0, "on their way": 0, "over four fifths of the way": 8}}, "top": {"r²SCAN+rVV10": {"a_b_c_A": [5.175, 5.031, 5.049], "volume_per_cation_site_A3": 32.86, "by_element": {"Ni": {"coordination": 4.7, "bond_A": 2.043, "bader_charge_e": 1.3}, "Hf": {"coordination": 6.5, "bond_A": 2.121, "bader_charge_e": 2.72}, "O": {"coordination": 3.4, "bond_A": 2.116, "bader_charge_e": -1.36}}, "mean_anion_shifts_from_fluorite_A": {"tetragonal_along_a": 0.286, "polar_along_c": -0.215, "antipolar_along_c": -0.215}, "moment_muB": 6.0}, "gap_eV": {"r²SCAN+rVV10": 1.47, "HSE06": 3.9}}}, "changes": {"from": "HfO2, stress-free", "the barrier to uniform reversal by the tetragonal structure, in meV per formula unit": {"r²SCAN+rVV10": -42.0, "r²SCAN": -39.5, "HSE06": -43.3, "methods_agree_on_the_sign": "yes among these, but there is no value in PBEsol"}, "the barrier to uniform reversal across the cation planes, in meV per formula unit": {"r²SCAN+rVV10": -1.1, "r²SCAN": -4.4, "PBEsol": -15.9, "HSE06": -7.6, "methods_agree_on_the_sign": "too close to tell"}, "the barrier on the lowest free path found, in meV per formula unit": {"r²SCAN+rVV10": -28.2, "r²SCAN": -33.0, "PBEsol": -27.6, "methods_agree_on_the_sign": "yes", "note": "The two paths lead to different reversed states, by different routes, which the methods can rank differently. The two paths differ in kind, as only one has its rows in step at its top."}, "the polarisation that reverses by the tetragonal structure, in μC/cm²": {"r²SCAN+rVV10": -10.2, "r²SCAN": -9.6, "methods_agree_on_the_sign": "yes among these, but there is no value in PBEsol and LDA"}, "the polarisation that reverses across the cation planes, in μC/cm²": {"r²SCAN+rVV10": 3.1, "r²SCAN": 3.0, "PBEsol": 3.5, "methods_agree_on_the_sign": "yes among these, but there is no value in LDA"}}, "r²SCAN+rVV10_structure_at_the_top_by_the_tetragonal_structure": {"cell_A": [[10.276, 0.0, 0.0], [0.0, 10.114, 0.0], [0.0, 0.0, 10.086]], "fractional_positions": {"Ni": "0.9863 0.9963 0.0226; 0.2485 0.4939 0.2475; 0.5083 0.5114 0.5551", "Hf": "0.9968 0.0080 0.5156; 0.9896 0.2470 0.2566; 0.0057 0.2515 0.7698; 0.9980 0.5074 0.0308; 0.9960 0.5172 0.5289; 0.0124 0.7515 0.2707; 0.0076 0.7490 0.7819; 0.2371 0.0109 0.2568; 0.2502 0.9997 0.7722; 0.2281 0.2317 0.0088; 0.2600 0.2447 0.5261; 0.2568 0.5071 0.7718; 0.2421 0.7477 0.0253; 0.2373 0.7571 0.5267; 0.4897 0.0009 0.0184; 0.4980 0.0005 0.5281; 0.4992 0.2417 0.2819; 0.5011 0.2603 0.7737; 0.5089 0.5060 0.0149; 0.5164 0.7280 0.2703; 0.5058 0.7436 0.7702; 0.7585 0.0059 0.2755; 0.7659 0.0106 0.7777; 0.7279 0.2398 0.0302; 0.7413 0.2436 0.5295; 0.7640 0.5036 0.2811; 0.7645 0.5057 0.7745; 0.7449 0.7546 0.0221; 0.7389 0.7495 0.5253", "O": "0.1175 0.1206 0.1442; 0.1142 0.1628 0.3944; 0.1459 0.1180 0.6432; 0.1023 0.1153 0.8953; 0.1233 0.3720 0.1431; 0.1085 0.3660 0.6076; 0.1578 0.3604 0.8717; 0.1452 0.6225 0.1488; 0.1196 0.6304 0.4015; 0.1377 0.6180 0.6534; 0.1109 0.6158 0.9019; 0.0964 0.8648 0.1253; 0.1450 0.8942 0.3877; 0.0857 0.8633 0.6278; 0.1690 0.8478 0.8678; 0.3713 0.1547 0.1459; 0.3612 0.0933 0.3981; 0.3982 0.1413 0.6440; 0.3525 0.1220 0.8961; 0.3497 0.3578 0.3616; 0.3593 0.3849 0.6500; 0.3967 0.3726 0.9134; 0.3954 0.5967 0.1609; 0.3816 0.6448 0.6372; 0.3643 0.6268 0.8994; 0.3412 0.8967 0.1277; 0.3796 0.7926 0.3878; 0.3364 0.9056 0.6180; 0.4105 0.8854 0.8710; 0.6217 0.1033 0.1467; 0.6087 0.1168 0.3984; 0.6412 0.1061 0.6427; 0.6017 0.1282 0.8957; 0.5692 0.3526 0.1301; 0.6743 0.3475 0.3646; 0.6043 0.3561 0.6301; 0.6534 0.3801 0.8888; 0.6547 0.6069 0.1433; 0.6038 0.6012 0.3992; 0.6456 0.6172 0.6514; 0.6125 0.6272 0.8957; 0.5787 0.8428 0.1146; 0.6443 0.8628 0.3742; 0.5844 0.8514 0.6225; 0.6599 0.8732 0.8767; 0.8628 0.1414 0.1495; 0.8630 0.1368 0.3959; 0.8961 0.1391 0.6422; 0.8490 0.1603 0.8870; 0.8478 0.3869 0.1264; 0.9416 0.4057 0.3679; 0.8513 0.3930 0.6242; 0.9207 0.4049 0.8706; 0.8985 0.6376 0.1473; 0.8586 0.6387 0.3982; 0.8901 0.6451 0.6467; 0.8610 0.6400 0.8975; 0.8356 0.8930 0.1270; 0.9041 0.8918 0.3721; 0.8336 0.9027 0.6149; 0.9136 0.8991 0.8705"}}, "notes_on_the_results": {"doubts": ["The free path reaches the same state as the route by the tetragonal structure over a lower top whose rows are also in step, so that band's barrier may be only an upper bound. The rest of the free path needn't be uniform, though.", "In PBEsol the band by the tetragonal structure settled on another way than in r²SCAN+rVV10, so its top (44.9 meV per formula unit) isn't counted as this route's barrier.", "In images of the route by the tetragonal structure, our DFT code warned of lost_moment."]}, "run_times": ["tighter r²SCAN+rVV10 relaxations of the phases in our DFT code, 14 runs (93 atoms): 137 to 438 s each on 8 vCPUs (AMD EPYC, Intel Xeon).", "one route's r²SCAN+rVV10 relaxations and elastic bands in our DFT code, with starts and steps from PET-MAD, 4 runs (93 atoms): 1,825 to 5,600 s each on 8 vCPUs (AMD EPYC).", "a search for paths with PET-MAD, and its r²SCAN+rVV10 saddles in our DFT code, 2 runs (93 atoms): 2,261 to 3,255 s each on 16 vCPUs (AMD EPYC).", "r²SCAN+rVV10 single points in our DFT code, with a search for lower electronic states and Bader charges (93 atoms): 2,079 s on 16 vCPUs (AMD EPYC).", "the phases, bands and saddle relaxed again in r²SCAN, in our DFT code, with steps from PET-MAD (93 atoms): 6,612 s on 8 vCPUs (AMD EPYC).", "tighter r²SCAN relaxations of the phases in our DFT code (93 atoms): 590 s on 8 vCPUs (AMD EPYC).", "r²SCAN single points in our DFT code, with a search for lower electronic states (93 atoms): 2,179 s on 16 vCPUs (AMD EPYC).", "the phases, bands and saddle relaxed again in PBEsol, in our DFT code, with steps from PET-MAD (93 atoms): 6,962 s on 8 vCPUs (AMD EPYC).", "tighter PBEsol relaxations of the phases in our DFT code (93 atoms): 343 s on 8 vCPUs (Intel Xeon).", "PBEsol single points in our DFT code, with a search for lower electronic states (93 atoms): 1,084 s on 16 vCPUs (AMD EPYC).", "the phases, bands and saddle relaxed again in LDA, in our DFT code, with steps from PET-MAD (93 atoms): 7,993 s on 8 vCPUs (AMD EPYC).", "tighter LDA relaxations of the phases in our DFT code (93 atoms): 248 s on 8 vCPUs (AMD EPYC).", "LDA single points in our DFT code, with a search for lower electronic states (93 atoms): 778 s on 16 vCPUs (AMD EPYC).", "HSE06 single points in our DFT code, with a search for lower electronic states (93 atoms): 203 s on one H200.", "r²SCAN+rVV10 single points in our DFT code, with a search for lower electronic states and Berry phases (93 atoms): 4,471 s on 16 vCPUs (AMD EPYC).", "r²SCAN single points in our DFT code, with a search for lower electronic states and Berry phases (93 atoms): 3,803 s on 16 vCPUs (AMD EPYC).", "PBEsol single points in our DFT code, with a search for lower electronic states and Berry phases (93 atoms): 2,432 s on 16 vCPUs (AMD EPYC).", "LDA single points in our DFT code, with a search for lower electronic states and Berry phases (93 atoms): 1,432 s on 16 vCPUs (AMD EPYC).", "r²SCAN+rVV10 single points in our DFT code, with a search for lower electronic states, 2 runs (93 atoms): 727 to 858 s each on 16 vCPUs (AMD EPYC).", "HSE06 single points in our DFT code, with a search for lower electronic states (93 atoms): 37 s on one H100."]}